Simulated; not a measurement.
{"formula": "Sc2TiGaN", "space_group": "P4/mmm", "property": "optical response and colour of a metal", "method": {"name": "r²SCAN", "program": "dft", "known_error": "In our tests on 21 metals, its reflectance near 633 nm missed the measured one by 4 percentage points in the median, but by 19 to 28 in copper, TiN and AuAl₂, and in an earlier test by 38 in VN."}, "notes": ["The spectrum is that of independent particles, without local fields or spin–orbit coupling. The free electrons' damping isn't calculated, but taken as 0.1 eV. The transitions between bands are smeared by 0.1 eV, and their lifetimes, which would smooth peaks and dips, are left out.", "A reflectance is a flat surface's at normal incidence, and the colour is that of its mirror reflection in daylight. They and ε are means over polarisations. The film is free-standing and has that mean ε, and the sunlight is AM1.5G. The sphere is far smaller than the wavelength, and a value for a range is a mean over photon energy.", "These are the figures of the magnetic order that is given, and can change much with that order. The plasma energy and colour can be far off if the moments are false.", "The lowest plasmon is taken as the first energy at which ε₁ rises through zero with an ε₂ under 2, or under 5 if that zero is sharp. The strongest peak of energy loss can lie far higher. Over 8 eV ε₁ often grazes zero, so the plasmon can be many eV wide, and another zero could have counted. Its energy hasn't been tested against measurement.", "The remaining notes are on the crystal's structure and ground state.", "r²SCAN can give a metal moments that are too large, or that the real one lacks, and can choose the wrong order."], "values": {"unscreened_plasma_energy_of_free_electrons_eV": 2.86, "least_unscreened_plasma_energy_over_polarisations_eV": 2.65, "polarisation_of_plasmon_and_onset": "along c", "lowest_plasmon_eV": 15.33, "interband_onset_eV": null, "reflectance_percent": {"450 nm": 52, "550 nm": 53, "633 nm": 48, "650 nm": 47}, "permittivity_at_633_nm": {"ε1": 14, "ε2": 19}, "interband_ε2": {"0.5 eV": 19, "0.75 eV": 18, "1 eV": 14, "1.25 eV": 15, "1.5 eV": 15, "2 eV": 20, "3 eV": 16, "5 eV": 6.8}, "colour_CIELAB": {"L*": 77, "a*": -3, "b*": -1, "C*": 3}, "sunlight_absorbed_by_an_opaque_piece_percent": 52, "daylight_through_a_10_nm_film_percent": 19, "width_of_hyperbolic_range_eV": 0.0, "absorption_of_a_small_sphere_in_water_um2_per_um3": {"400 to 700 nm": 12, "700 to 1350 nm": 4.6}, "mean_interband_ε2_from_800_to_2500_nm": 16}, "structure": {"cell": {"a": 4.382, "c": 4.097}, "sites": [["Sc", "2e", 0, 0.5, 0.5], ["Ti", "1a", 0, 0, 0], ["Ga", "1c", 0.5, 0.5, 0], ["N", "1b", 0, 0, 0.5]], "relaxed_in": "r²SCAN", "starting_structure": "a calculated one from the Alexandria database"}, "ground_state": {"method": "r²SCAN", "program": "dft", "energy_above_hull_meV_per_atom": 58, "magnetic_order": "antiferromagnetic"}, "notes_on_the_results": {"notes": ["The free electrons' plasma energy is 2.86 eV (2.6 across c and 3.2 along c). The plasmon is given for light polarised along c, where the crystal conducts best. That polarisation's ε₁ first rises through zero at 0.55 eV, but with an ε₂ of 22 that is too damped to count as a plasmon. The lowest zero that is sharp, or has little loss, is the plasmon at 15.33 eV.", "Up to 8 eV, the mean ε₂ of the transitions between bands has local peaks of 24 at 2.2 eV and 10 at 5.8 eV. For light polarised along c, the ε₂ of the transitions between bands is already over 1 at 0.3 eV, the lowest energy that is looked at, so no onset is given. A clear window, in which it stays under 1 just above the plasmon, is looked for only where the plasmon lies under 5 eV.", "At 633 nm, depending on the polarisation, it reflects 49% across c and 46% along c, a contrast of 3 points.", "The absorption of a small sphere of it in water has no strong, clear peak between 0.5 and 5 eV, but rises to 62 μm² per μm³ by 5 eV. The sphere's plasmon needs ε₁ near −3.5 and a small ε₂.", "From 3.81 eV to 5.77 eV, ε₁ is negative for one polarisation and positive for another, and that is the widest of several such stretches. But to count as hyperbolic it has to be larger in size than ε₂ in both, and no such range is 0.05 eV wide. Within that stretch it comes nearest at 4.84 eV, where ε is −2.1 + 6.9i across c and 2.1 + 6.8i along c."]}, "run_times": {"this_property": ["r²SCAN single point with independent-particle optics (10 atoms, 588 k-points, 294-point k-mesh for the optics, 132 bands, k·p interpolation between the k-points, spin-polarised): 44 s on 16 vCPUs (AMD EPYC)."]}}